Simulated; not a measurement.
{"property": "migration barrier, by several methods", "host": "HfO2", "host_structure": "monoclinic", "defect": "interstitial Ar", "charge": 0, "unpaired_electrons": 0, "definition": "The highest point of the lowest path that was found on which the guest can travel without end in at least one direction, counted from the defect's lowest form (a form is a relaxed local minimum), at a fixed charge and spin. As for diffusion in equilibrium, the path needn't pass through that form, though a guest that starts there has to get out of it first. The guest may take a host atom's site while that atom stays beside it (within 3.3 Å for the lowest form, unless the path has a lower one, and about 4.7 Å on the way, or 0.3 Å more in the larger cell). It leaves out the energy to form the defect, and any trapping at others. That path is r²SCAN's, for travel within the (1 0 0) plane. Only this charge was tried. It needn't be the stable one at a given Fermi level.", "in_every_method": "The structures are r²SCAN's, in fixed supercells on the host's r²SCAN lattice, and the other methods' values are at those. A method shares the doubts of those that it builds on. There is no zero-point, thermal or spin–orbit term, and the two functionals have no added dispersion term. The values are for supercells with no spin polarisation, and a state with opposite moments on two parts of the defect can be lower.", "check_against_measurements": "The only measured barriers of interstitials in oxides were of H, Li and He in TiO₂, SnO₂ and In₂O₃. The methods agreed far better with each other than with those. The search can miss a lower form or path, which no later method would mend, and a measured barrier can include trapping or be along a harder direction.", "methods": [{"method": "r²SCAN", "program": "dft", "how": "Plane-wave PAW DFT, on the host's r²SCAN lattice, with the supercell fixed and all atoms free. Forms were relaxed from many starts and joined by climbing-image elastic bands, in r²SCAN at 420 eV, in 96 sites with one mean-value k-point. The search then went on from its low forms and hops in 240 sites with the Γ point. In all it took 118 relaxations and 81 bands in r²SCAN. r²SCAN's barrier is from single points on the deciding structures, at 520 eV with one mean-value k-point. Those runs were made earlier, and aren't among the times below.", "known_error": "It missed 5 measured barriers in oxides by 0.42 eV on average (at worst 1.16 too low).", "barrier_eV": 2.5}, {"method": "HSE06", "program": "dft", "how": "r²SCAN's value, plus the change from r²SCAN to HSE06 in self-consistent single points, in 96 sites at 520 eV with one mean-value k-point.", "known_error": "It missed 5 measured barriers in oxides by 0.44 eV on average (at worst 1.17 too low).", "barrier_eV": 2.53}, {"method": "RPA+ on r²SCAN's orbitals", "program": "dft", "how": "r²SCAN's value, plus the change from r²SCAN to exact exchange with random-phase correlation and a local short-range correction, evaluated once on r²SCAN's orbitals. That is for the whole cell of 96 sites at 500 eV, without the cores' correlation, at the one k-point (½, ½, 0).", "known_error": "It missed 5 measured barriers in oxides by 0.47 eV on average (at worst 1.16 too low). Another k-point moved its change by up to 0.24 eV in a test with a small gap, and by 0.03 or less in four others.", "barrier_eV": 2.69, "each_run_with_its_scf": ["70.0 minutes on 60 vCPUs, with 40 GiB", "32.0 minutes on 60 vCPUs, with 40 GiB"]}, {"method": "RPA+ on HSE06's orbitals", "program": "dft", "how": "HSE06's value, plus the change from HSE06 to exact exchange with random-phase correlation and a local short-range correction, evaluated once on HSE06's orbitals. That is for the whole cell of 96 sites at 500 eV, without the cores' correlation, at the one k-point (½, ½, 0).", "known_error": "It missed 5 measured barriers in oxides by 0.47 eV on average (at worst 1.16 too low). Other k-points moved its change by up to 0.05 eV in five hops in Si and Ge.", "barrier_eV": 2.7, "each_run_with_its_scf": ["82.8 minutes on 60 vCPUs, with 61 GiB", "34.0 minutes on 60 vCPUs, with 61 GiB"]}, {"method": "CCSD(T) embedded in RPA+", "program": "dft", "how": "The value in RPA+ on HSE06's orbitals, plus the change when coupled cluster with singles, doubles and perturbative triples replaces it for a region around the defect, in the same cell and at the same k-point. It keeps about 8 to 11 virtual natural orbitals for each occupied one, with an MP2 correction for more. The rest of the crystal stays in RPA+.", "known_error": "It missed 5 measured barriers in oxides by 0.46 eV on average (at worst 1.13 too low). A larger region or more virtual orbitals moved it by up to 0.03 eV in five simple closed-shell hops.", "why_null": "It wasn't run, since a region of whole shells, with all the nearest neighbours of the atoms that change, would have over about 48 occupied orbitals, the limit that was set for these machines' memory.", "barrier_eV": null}], "structures": {"about": "r²SCAN's places in the smaller cell, in Å, of the atoms near the change, at the minimum and then at the saddle, where like atoms are paired by nearness. The saddle needn't lie beside the minimum, so the arrows needn't show a single hop, and an atom's periodic image may be nearer to the guest than the place that is shown.", "unit_cell_ang": [[5.114, 0.0, 0.0], [0.0, 5.182, 0.0], [-0.871, 0.0, 5.223]], "supercell_ang": [[-1.741, 0.0, 10.446], [9.357, 0.0, 5.223], [-0.871, 10.363, 5.223]], "atoms": ["Ar 0.00 0.00 0.00 → 1.08 -1.46 -0.87", "O 1.96 -1.24 -0.69 → 3.09 -0.31 -1.13", "O -0.74 1.45 1.68 → -0.42 0.89 1.24", "Hf 3.43 -2.33 -1.61 → 3.60 -2.22 -1.64", "Hf 0.70 2.52 0.60 → 0.69 2.49 0.63", "Hf -2.29 -0.11 1.12 → -2.15 -0.17 1.01", "Hf 2.99 -0.16 0.99 → 3.05 -0.04 0.90", "Hf 0.27 0.38 3.23 → 0.33 0.28 3.14", "O 2.32 1.34 -0.41 → 2.21 1.58 -0.35", "Hf 1.24 0.29 -2.13 → 1.29 0.54 -2.18", "Hf 0.70 -2.80 0.60 → 0.57 -3.00 0.83", "O -0.53 -0.86 -2.35 → -0.62 -0.75 -2.36", "O -1.24 -1.97 0.46 → -1.11 -1.81 0.41", "O 4.18 -1.66 0.31 → 4.06 -1.83 0.41", "O 4.55 -0.81 -2.34 → 4.88 -1.07 -2.63", "O -0.95 1.71 4.12 → -0.84 1.81 3.84", "O 0.10 2.00 -1.47 → -0.02 1.83 -1.35", "O 0.00 -3.38 -1.31 → -0.19 -3.59 -1.17", "O 2.26 -1.25 -3.28 → 2.29 -1.19 -3.34", "O 1.83 1.40 2.19 → 1.89 1.41 2.19", "O -1.41 -0.78 2.88 → -1.40 -0.79 2.92", "O -0.95 3.64 0.22 → -1.02 3.54 0.30", "O -3.33 1.38 2.26 → -3.23 1.39 2.20", "O 2.30 -3.88 -0.39 → 2.18 -3.84 -0.29", "O 1.36 -1.26 1.95 → 1.41 -1.30 1.85", "O 2.78 1.41 -3.03 → 2.81 1.52 -3.11", "O 5.08 1.79 -1.31 → 5.10 1.77 -1.34", "O -2.79 1.35 -0.37 → -2.81 1.31 -0.40", "Hf -2.57 2.85 3.63 → -2.58 2.87 3.61", "Hf -1.75 -2.34 -1.57 → -1.77 -2.32 -1.58", "O 4.68 0.94 1.29 → 4.72 0.95 1.26", "O -1.40 4.37 2.92 → -1.39 4.35 2.88", "Hf 3.37 2.88 -1.57 → 3.40 2.92 -1.56", "Hf 3.84 -0.15 -4.25 → 3.87 -0.17 -4.30", "O 1.38 3.94 1.99 → 1.38 3.94 2.02"]}, "run_times": ["r²SCAN single point, in the DFT code, 2 runs (97 atoms): 13 to 18 s each on 16 vCPUs (AMD EPYC).", "HSE06 single point, in the DFT code, 2 runs (97 atoms): 73 to 76 s each on 16 vCPUs (AMD EPYC).", "RPA+ single point on r²SCAN's orbitals, in the DFT code, 2 runs (97 atoms): 1,920 to 4,203 s each on 60 vCPUs (AMD EPYC, Intel Xeon).", "RPA+ single point on HSE06's orbitals, in the DFT code, 2 runs (97 atoms): 2,039 to 4,969 s each on 60 vCPUs (AMD EPYC, Intel Xeon)."]}